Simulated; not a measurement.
{"material": "amorphous SiO₂/largely crystalline HfO₂ with an oxide layer of 75% Dy and 25% Cs", "family": "dipole layers between amorphous silica and largely crystalline hafnia", "design": {"dopant": "Dy", "codopant": "Cs", "share": 25}, "added_cations_1e14_per_cm2": {"Cs": 1.81, "Dy": 5.44}, "method": "Learned potentials made this structure. NEP89 quenched the two films, and PET-MAD relaxed them, and then, with every mass set to 25 u, melted the middle of the stack at 5000 K, held it at 3200 K for 4.5 ps, cooled it to 1400 K in 9 ps and then to 100 K, and relaxed it. r²SCAN in our DFT code at 500 eV (PAW, Γ point, dipole correction) then relaxed it for up to 12 steps, towards 0.12 eV/Å. Atoms tagged 0 stayed where the potentials put them, and those tagged 2 moved as one body. The undoped stacks' and crystalline oxides' values were calculated beforehand in our DFT code, with the same PAW files. A threshold shift is the vacuum step of a blank, which is the same stack with a layer of HfO₂, less this stack's. The learned potential is poor for open 4f shells, so it melted Y in place of Dy, and only the DFT relaxation tells the two apart. There Dy is trivalent, with its 4f electrons held in the core, so their levels are left out of the gap.", "check_against_measurements": "This method missed its check: for six elements, differences between mean shifts were 0.32 V off, where 0.25 was allowed and predicting no change gives 0.44. That supports a large change's direction, and not its size. The other quantities are unchecked. No measured shift was compared for Cs. Measured with Dy alone, in other stacks: about −0.25 V from a 1 nm cap, of which an unknown share reached the interface (Van Elshocht et al., Journal of Vacuum Science and Technology B 27, 209, 2009).", "limits": "There is no silicon channel, gate metal or fixed charge, and the layer was put at the interface by hand. The potentials have no explicit long-range electrostatics. PET-MAD's energies favour large dipoles more than r²SCAN's do, so it probably exaggerates differences between layers. The slab's free faces can set its gap. The melt's height is fixed by an assumed volume for each oxide, which the added thickness mostly repeats.", "note": "This is one small glass. Its step scatters from glass to glass by 0.6 to 1.2 V, depending on the layer, so only the mean of many is a prediction. A state's shares are as our DFT code divides it among the atoms, and another division would give other shares.", "caution": "Some of these results are doubtful; see the notes after them.", "zero_of_the_shifts": "The blank only adds HfO₂ to HfO₂, which should shift nothing, yet its vacuum step lies 0.26 ± 0.05 V from that of the stack with no layer, for an unknown cause. So the zero of these shifts is unsure by about that much, and those from the blank were mostly more negative than the measured ones.", "threshold_shift_of_all_cells_V": {"mean": -0.76, "standard_error": 0.079, "cells": 125, "mean_from_the_stack_with_no_layer": -0.489}, "r2SCAN": {"vacuum_step_hafnia_less_silica_eV": -1.991, "slab_gap_eV": 2.431, "highest_filled_state_shares": {"O": 0.93, "Si": 0.05, "Hf": 0.0, "Dy": 0.0, "Cs": 0.03}, "lowest_empty_state_shares": {"O": 0.41, "Si": 0.0, "Hf": 0.59, "Dy": 0.0, "Cs": 0.0}, "threshold_shift_V": 0.296, "largest_force_left_eV_per_angstrom": 0.23, "dopants": {"Cs": {"effective_coordination_number": 8.03, "oxygen_bond_angstrom": 3.11, "share_of_its_oxygens_on_Si": 0.89, "share_of_its_oxygens_on_Hf": 0.28}, "Dy": {"effective_coordination_number": 5.27, "oxygen_bond_angstrom": 2.269, "share_of_its_oxygens_on_Si": 0.32, "share_of_its_oxygens_on_Hf": 0.86}}, "Si_O_Si_bridges": 41, "oxygens_on_one_Si": 14, "O_O_bonds": 0}, "structure_from_the_learned_potentials": {"cell_angstrom": [10.5, 10.5, 29.0], "elements": "O O O O O Si Si O O O O O O O Si O O Si O O O Si Si Si Si O O Si O O O Si O Si O O O O O O O Si O O O Si O Si O O Si Si O O Si O Si O O Si Si O O O Si O Si O O Si O Si O O O O Hf Hf O Hf Hf O O O O O O O O Hf O O Hf Hf O Hf O Hf Hf O O O Hf O Hf Hf O Hf O Hf O O O O Hf O Hf Hf O Hf O Hf O Hf O O O O O O O O O O O O O O O Hf Hf Hf O O O Dy Dy O Cs O O O Dy Dy Cs Dy O O Dy O O O", "tags": "000100001100000111100001011101001111100100100110101111101101001110011110211212212211111222212122211111211222112122121222111211122212112221212112111111111111111111", "positions_angstrom": [[8.595, 2.858, 5.06], [7.49, 2.323, 7.37], [4.572, 2.184, 7.655], [4.922, 6.472, 11.164], [8.938, 7.068, 8.312], [7.246, 3.088, 5.961], [4.482, 1.883, 6.065], [7.182, 4.684, 6.244], [8.33, 3.587, 12.138], [3.319, 0.658, 9.48], [0.291, 10.341, 7.725], [3.583, 8.041, 5.608], [9.866, 8.601, 6.018], [5.073, 6.066, 6.172], [10.054, 2.414, 5.662], [10.413, 4.792, 11.413], [7.536, 2.8, 14.543], [4.704, 1.529, 9.194], [4.455, 2.574, 10.458], [5.875, 2.416, 5.381], [7.478, 7.368, 6.21], [3.532, 6.531, 6.212], [8.811, 2.454, 8.292], [5.54, 7.978, 11.084], [6.568, 6.095, 6.747], [8.855, 3.598, 9.452], [1.916, 9.112, 10.272], [3.998, 2.629, 12.011], [2.935, 6.519, 7.733], [3.427, 4.854, 9.735], [10.207, 0.818, 5.324], [3.209, 9.513, 6.196], [10.298, 7.069, 15.37], [0.537, 8.983, 11.078], [8.916, 9.868, 14.409], [4.288, 4.246, 12.297], [9.041, 1.144, 9.208], [2.65, 5.409, 5.398], [6.499, 6.269, 8.368], [6.033, 0.736, 9.367], [4.184, 0.282, 5.82], [2.167, 3.931, 5.94], [1.064, 5.912, 9.431], [8.343, 9.506, 7.837], [10.048, 2.59, 7.272], [7.669, 6.792, 9.37], [2.509, 2.39, 12.596], [9.527, 10.202, 8.734], [8.152, 5.772, 10.522], [0.786, 3.398, 5.236], [3.794, 5.347, 11.231], [6.355, 3.123, 18.855], [9.828, 9.418, 10.109], [4.448, 8.834, 10.229], [0.898, 6.012, 11.037], [2.064, 4.099, 7.574], [3.246, 9.573, 9.408], [6.957, 7.976, 10.234], [1.741, 9.798, 5.6], [8.924, 4.396, 10.856], [8.673, 8.107, 7.042], [3.147, 9.31, 7.798], [7.88, 3.337, 19.336], [7.499, 8.039, 16.402], [10.432, 10.389, 13.923], [3.262, 2.797, 5.535], [2.335, 5.307, 8.645], [0.289, 7.437, 11.505], [0.879, 9.955, 15.157], [8.284, 4.027, 13.743], [0.434, 9.829, 12.482], [0.245, 10.005, 6.134], [3.998, 2.77, 23.873], [5.06, 6.204, 20.351], [6.299, 1.818, 17.964], [1.557, 2.77, 23.934], [3.218, 0.674, 19.905], [2.706, 4.519, 23.508], [9.206, 8.019, 21.919], [8.33, 1.14, 15.39], [0.118, 6.268, 22.409], [9.247, 9.774, 23.87], [2.513, 9.303, 20.039], [10.416, 6.409, 20.316], [10.424, 2.94, 20.091], [1.722, 4.885, 15.498], [3.495, 0.124, 15.315], [9.246, 2.773, 23.872], [6.805, 2.771, 23.927], [2.705, 1.019, 23.507], [6.486, 1.022, 22.108], [5.465, 7.975, 18.265], [7.952, 4.521, 23.501], [9.284, 4.754, 19.64], [1.556, 9.767, 23.932], [0.119, 2.771, 22.403], [9.209, 1.027, 21.916], [1.387, 3.003, 18.487], [2.121, 0.217, 16.811], [5.011, 9.912, 20.223], [8.299, 5.361, 16.829], [9.103, 0.639, 17.125], [2.705, 8.018, 23.509], [1.41, 8.93, 17.491], [6.77, 6.444, 17.458], [5.367, 6.271, 22.399], [6.482, 4.522, 22.11], [7.953, 8.02, 23.501], [1.449, 2.146, 16.557], [10.188, 5.3, 16.05], [3.958, 1.022, 21.922], [9.74, 7.837, 18.351], [6.806, 6.272, 23.925], [3.999, 9.774, 23.879], [8.608, 8.08, 19.939], [3.957, 8.025, 21.922], [1.109, 8.038, 19.285], [7.955, 1.022, 23.499], [1.234, 1.02, 22.118], [0.121, 9.769, 22.403], [7.778, 9.779, 19.37], [3.996, 4.522, 19.774], [0.036, 4.528, 18.03], [5.368, 2.771, 22.4], [3.816, 0.38, 18.009], [1.312, 0.937, 18.801], [2.674, 6.758, 19.311], [1.232, 4.522, 22.122], [1.558, 6.268, 23.94], [4.001, 6.271, 23.876], [10.326, 9.492, 20.28], [6.806, 9.772, 23.927], [3.954, 2.991, 15.281], [9.799, 4.094, 14.453], [9.203, 4.527, 21.917], [3.954, 4.525, 21.919], [9.247, 6.27, 23.881], [2.779, 2.744, 19.994], [1.234, 8.015, 22.12], [4.886, 1.368, 14.813], [5.367, 9.772, 22.404], [4.202, 7.98, 19.815], [2.877, 4.351, 18.116], [6.483, 8.022, 22.11], [7.639, 5.488, 13.818], [3.819, 4.813, 16.252], [9.439, 0.874, 19.455], [7.787, 6.289, 19.418], [2.612, 7.801, 14.127], [2.337, 5.909, 11.796], [6.496, 0.396, 15.624], [5.456, 6.272, 15.842], [6.086, 10.146, 17.953], [9.732, 8.788, 16.426], [7.433, 0.564, 11.637], [6.791, 7.303, 14.369], [4.999, 1.658, 12.885], [5.589, 4.49, 18.201], [1.452, 2.964, 14.39], [10.151, 1.48, 14.071], [5.361, 2.991, 20.19], [5.852, 8.356, 12.631]]}, "structure_after_r2SCAN": {"cell_angstrom": [10.5, 10.5, 29.0], "elements": "O O O O O Si Si O O O O O O O Si O O Si O O O Si Si Si Si O O Si O O O Si O Si O O O O O O O Si O O O Si O Si O O Si Si O O Si O Si O O Si Si O O O Si O Si O O Si O Si O O O O Hf Hf O Hf Hf O O O O O O O O Hf O O Hf Hf O Hf O Hf Hf O O O Hf O Hf Hf O Hf O Hf O O O O Hf O Hf Hf O Hf O Hf O Hf O O O O O O O O O O O O O O O Hf Hf Hf O O O Dy Dy O Cs O O O Dy Dy Cs Dy O O Dy O O O", "tags": "000100001100000111100001011101001111100100100110101111101101001110011110211212212211111222212122211111211222112122121222111211122212112221212112111111111111111111", "positions_angstrom": [[8.595, 2.858, 5.06], [7.49, 2.323, 7.37], [4.572, 2.184, 7.655], [4.916, 6.552, 11.176], [8.938, 7.068, 8.312], [7.246, 3.088, 5.961], [4.482, 1.883, 6.065], [7.182, 4.684, 6.244], [8.227, 3.586, 12.02], [3.3, 0.683, 9.51], [0.291, 10.341, 7.725], [3.583, 8.041, 5.608], [9.866, 8.601, 6.018], [5.073, 6.066, 6.172], [10.054, 2.414, 5.662], [10.397, 4.774, 11.435], [7.31, 2.87, 14.385], [4.732, 1.473, 9.144], [4.651, 2.565, 10.383], [5.875, 2.416, 5.381], [7.478, 7.368, 6.21], [3.532, 6.531, 6.212], [8.811, 2.454, 8.292], [5.58, 8.033, 11.013], [6.568, 6.095, 6.747], [8.862, 3.635, 9.404], [1.916, 9.01, 10.137], [4.079, 2.672, 11.894], [2.935, 6.519, 7.733], [3.452, 4.869, 9.716], [10.207, 0.818, 5.324], [3.209, 9.513, 6.196], [9.824, 7.204, 14.806], [0.546, 8.927, 10.938], [8.97, 9.925, 14.055], [4.36, 4.283, 12.209], [9.05, 1.148, 9.217], [2.65, 5.409, 5.398], [6.499, 6.269, 8.368], [5.971, 0.536, 9.23], [4.184, 0.282, 5.82], [2.167, 3.931, 5.94], [1.058, 5.875, 9.443], [8.343, 9.506, 7.837], [10.048, 2.59, 7.272], [7.677, 6.802, 9.344], [2.538, 2.434, 12.306], [9.527, 10.202, 8.734], [8.171, 5.812, 10.514], [0.786, 3.398, 5.236], [3.819, 5.396, 11.195], [6.451, 3.196, 18.216], [9.782, 9.329, 10.048], [4.428, 8.864, 10.242], [0.9, 5.987, 11.049], [2.064, 4.099, 7.574], [3.254, 9.595, 9.381], [6.97, 8.016, 10.152], [1.741, 9.798, 5.6], [8.912, 4.415, 10.81], [8.673, 8.107, 7.042], [3.147, 9.31, 7.798], [8.001, 3.279, 18.692], [7.599, 8.228, 16.237], [10.449, 10.519, 13.577], [3.262, 2.797, 5.535], [2.335, 5.307, 8.645], [0.293, 7.422, 11.481], [0.948, 10.153, 14.787], [8.135, 4.058, 13.597], [0.541, 9.922, 12.214], [0.245, 10.005, 6.134], [4.073, 2.888, 23.323], [5.094, 6.334, 19.798], [6.234, 2.031, 17.126], [1.631, 2.888, 23.384], [3.278, 0.808, 19.413], [2.78, 4.637, 22.958], [9.281, 8.137, 21.369], [8.342, 1.218, 15.025], [0.192, 6.386, 21.859], [9.321, 9.892, 23.32], [2.556, 9.441, 19.566], [10.494, 6.488, 19.774], [10.5, 3.118, 19.501], [1.614, 5.145, 14.974], [3.635, 0.415, 14.984], [9.321, 2.892, 23.322], [6.879, 2.889, 23.377], [2.779, 1.137, 22.957], [6.56, 1.14, 21.558], [5.455, 8.119, 17.762], [8.026, 4.639, 22.951], [9.276, 4.966, 18.879], [1.631, 9.886, 23.382], [0.194, 2.889, 21.853], [9.283, 1.145, 21.366], [1.497, 3.184, 17.997], [2.194, 0.379, 16.39], [5.086, 10.021, 19.707], [8.443, 5.435, 16.835], [9.162, 0.741, 16.718], [2.78, 8.136, 22.959], [1.477, 9.044, 17.022], [6.746, 6.599, 17.132], [5.442, 6.39, 21.849], [6.556, 4.64, 21.56], [8.027, 8.138, 22.951], [1.491, 2.295, 16.097], [10.159, 5.483, 15.614], [4.033, 1.14, 21.372], [9.817, 7.894, 17.881], [6.88, 6.39, 23.375], [4.073, 9.892, 23.329], [8.661, 8.279, 19.43], [4.031, 8.143, 21.372], [1.16, 8.142, 18.821], [8.03, 1.14, 22.949], [1.308, 1.138, 21.568], [0.195, 9.887, 21.853], [7.826, 9.982, 18.902], [4.145, 4.602, 19.216], [0.268, 4.761, 17.499], [5.442, 2.889, 21.85], [3.923, 0.495, 17.565], [1.412, 1.09, 18.326], [2.723, 6.911, 18.72], [1.306, 4.64, 21.572], [1.633, 6.387, 23.39], [4.076, 6.39, 23.326], [10.377, 9.643, 19.746], [6.881, 9.89, 23.377], [3.912, 3.298, 14.987], [9.642, 4.034, 14.321], [9.278, 4.645, 21.367], [4.029, 4.643, 21.369], [9.321, 6.388, 23.331], [2.882, 2.902, 19.488], [1.308, 8.133, 21.57], [5.074, 1.73, 14.8], [5.442, 9.89, 21.854], [4.212, 8.119, 19.304], [3.029, 4.502, 17.57], [6.558, 8.14, 21.56], [7.612, 5.546, 13.681], [3.739, 5.211, 15.677], [9.506, 1.092, 18.972], [7.774, 6.508, 19.073], [3.077, 8.457, 13.459], [2.349, 5.898, 11.792], [6.606, 0.311, 15.214], [5.612, 6.494, 15.437], [6.186, 10.206, 17.457], [9.84, 8.954, 16.045], [7.34, 0.635, 11.506], [7.173, 7.562, 14.124], [5.061, 1.788, 12.863], [5.757, 4.646, 17.73], [1.41, 3.113, 14.009], [10.102, 1.592, 13.667], [5.483, 3.008, 19.576], [5.973, 8.489, 12.517]]}, "notes_on_the_results": {"known_limit": "Where our DFT code holds a lanthanide's 4f shell in the core, it uses pslibrary's PAW files with an added f projector. That projector was set by agreement with VASP, so a repeat in VASP isn't wholly independent. "}, "run_times": ["melt and quench of 2 cells with the learned potential PET-MAD, 64 runs (162 atoms): 1,912 to 5,877 s each on 4 vCPUs (AMD EPYC, Intel Xeon).", "r²SCAN relaxation in our DFT code, 126 runs (162 atoms): 134 to 1,678 s each on 16 vCPUs (AMD EPYC, Intel Xeon).", "HSE06 single point in our DFT code, 4 runs (162 atoms): 499 to 772 s each on 16 vCPUs (AMD EPYC)."]}